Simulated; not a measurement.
{"material": "amorphous Hf₄₁Al₂₄Zr₂₄Si₁₁ oxide", "family": "amorphous high-κ oxides", "design": {"base": "Hf", "second": "Al", "second_percent": 24, "third": "Si", "third_percent": 11, "fourth": "Zr", "fourth_percent": 24, "nitrogen": 0}, "nominal_atomic_percent": {"Al": 8.33, "Hf": 14.24, "O": 65.28, "Si": 3.82, "Zr": 8.33}, "method": "One cell of this glass, which learned potentials quenched from the melt and DFT then relaxed. One cell's values scatter about the glass's. Springs kept the hot anions from pairing. So fast a quench leaves more disorder than a real glass has, and the composition may really crystallise or unmix. VASP then calculated the cells in r²SCAN+rVV10 at one k-point, without spin. A cell counts as relaxed if no force is over 0.15 eV/Å. A learned potential proposes how the ions follow a strain or a field, and directions in which it slides are pinned. That can leave one cell's modulus a fifth too high. The moduli are Voigt's averages, an upper bound. Neighbours are counted within 1.32 times the cation's usual distance to its three nearest anions, and their means are over the cations. The mean bond length averages each kind of bond's median. The formation energy is from the elements' crystals and molecules, whose runs had their own cutoff and k-meshes, with no correction. The electrons' responses are plain r²SCAN's. The spectrum is of independent electrons on a finer mesh, with the empty bands raised by HSE06's shift. Tauc's line is fitted where α is 30,000 to 200,000 per cm, and no gap is given where it ends well below the cells' lowest transitions. The index is at 633 nm, from ε∞ in a finite field, with that spectrum's dispersion.", "check_against_measurements": {"summary": "Against measurements on dense films and bulk glasses of oxides and oxynitrides, this method's mean error, and its root-mean-square error in a change, were: density 1% low and 5% (45 cases); Young's modulus 18% low and 21% (29 cases); index 1% high and 3% (34 cases); dielectric constant κ 3% low and 37% (76 cases); Tauc gap 13% low and 23% (31 cases, and 1 with no value). Over amorphous materials of all sorts, they were 1% high and 2% for 50 bond lengths, and 1% high and 13% for 53 coordination numbers. No formation energy or thermal conductivity was compared.", "properties": {"density": {"bar": "met", "least_change_taken_as_resolved": "12%"}, "Young's modulus": {"bar": "missed, with an error in a change of 21% (23% among films), against a bar of 11% and 64% for predicting no change", "least_change_taken_as_resolved": "26%"}, "refractive index": {"bar": "missed, with an error in a change of 4.1% among films, against a bar of 3.5% and 19% for predicting no change", "least_change_taken_as_resolved": "7%"}, "dielectric constant κ": {"bar": "missed, with an error in a change of 37% (45% among films), against a bar of 15% and 90% for predicting no change", "least_change_taken_as_resolved": "57%"}, "Tauc gap": {"bar": "missed, with an error in a change of 23%, against a bar of 9% and 39% for predicting no change", "least_change_taken_as_resolved": "26%"}, "mean bond length": {"bar": "missed, with an error in a change of 2.7% among films, against a bar of 2% and 22% for predicting no change", "least_change_taken_as_resolved": "4%"}, "mean coordination number": {"bar": "missed, with an error in a change of 13% (15% among films), against a bar of 10% and 69% for predicting no change", "least_change_taken_as_resolved": "17%"}}}, "atoms_in_the_cell": {"Al": 8, "Hf": 14, "O": 64, "Si": 4, "Zr": 8}, "density_g_per_cm3": 6.243, "youngs_modulus_gpa": 116.9, "mean_coordination": 5.618, "mean_bond_length_angstrom": 2.016, "formation_energy_ev_per_atom": -3.489, "bulk_modulus_gpa": 95.849, "shear_modulus_gpa": 45.075, "failures": [], "structure_from_the_learned_potential": {"cubic_cell_side_angstrom": 10.735, "positions_angstrom": {"Al": [[5.039, 5.154, 7.738], [6.617, 4.28, 5.46], [0.198, 10.466, 10.248], [8.316, 5.451, 9.949], [9.731, 1.994, 1.861], [3.769, 1.611, 1.07], [10.489, 5.5, 7.75], [3.947, 5.92, 10.621]], "Hf": [[4.131, 9.794, 3.243], [2.648, 6.722, 8.292], [1.519, 4.288, 1.564], [6.843, 1.229, 4.86], [5.234, 5.846, 2.724], [8.606, 4.957, 2.512], [2.848, 9.21, 0.133], [9.914, 6.988, 5.017], [1.808, 1.87, 3.814], [2.215, 4.722, 5.435], [4.27, 1.966, 6.85], [10.286, 10.174, 4.044], [6.161, 7.931, 10.152], [10.13, 7.759, 1.573]], "O": [[0.368, 8.368, 3.286], [8.473, 0.038, 4.636], [1.114, 0.331, 5.093], [6.459, 5.497, 6.744], [9.22, 6.295, 6.772], [3.875, 10.607, 1.307], [5.43, 6.597, 0.746], [7.975, 3.077, 5.656], [9.491, 9.864, 9.445], [8.79, 6.185, 0.788], [6.739, 5.202, 3.964], [7.549, 6.798, 9.131], [7.558, 3.807, 9.829], [7.287, 9.398, 0.134], [2.442, 2.391, 1.897], [3.473, 5.081, 1.392], [3.747, 2.532, 10.306], [2.874, 8.826, 4.558], [2.755, 7.224, 10.261], [0.775, 6.874, 8.074], [3.05, 8.509, 7.574], [3.464, 0.799, 3.745], [0.812, 4.392, 6.852], [5.399, 3.03, 5.558], [8.992, 9.35, 2.442], [10.593, 2.455, 5.239], [7.652, 1.049, 9.41], [4.603, 9.097, 9.682], [4.914, 6.393, 8.995], [8.866, 2.844, 3.309], [5.779, 0.529, 6.317], [3.072, 4.84, 9.387], [1.204, 3.441, 10.379], [9.788, 4.851, 9.215], [3.623, 5.843, 3.961], [10.298, 1.258, 0.246], [1.156, 6.429, 5.039], [3.208, 8.317, 2.01], [0.578, 8.959, 0.52], [0.112, 1.018, 2.855], [7.041, 9.289, 8.384], [8.87, 6.896, 3.181], [3.325, 0.134, 6.682], [2.59, 2.667, 5.621], [5.559, 2.014, 0.911], [0.839, 6.255, 1.92], [1.515, 3.961, 3.588], [6.261, 2.217, 3.282], [10.613, 8.841, 5.665], [8.078, 8.09, 5.319], [10.021, 2.313, 8.121], [8.085, 2.007, 1.162], [1.931, 10.682, 10.023], [6.793, 4.275, 1.713], [10.118, 3.784, 1.424], [5.189, 3.456, 8.147], [6.041, 10.295, 3.751], [0.736, 0.04, 7.669], [3.53, 5.458, 6.827], [9.57, 4.892, 4.453], [5.77, 7.745, 3.084], [4.987, 0.909, 8.607], [5.607, 8.219, 6.574], [2.485, 2.52, 8.104]], "Si": [[9.347, 3.314, 4.785], [6.755, 2.62, 1.838], [2.562, 3.29, 9.522], [7.934, 10.163, 9.537]], "Zr": [[9.461, 2.781, 9.87], [7.308, 7.43, 7.091], [2.181, 7.278, 3.394], [7.404, 8.815, 3.585], [5.978, 2.273, 9.604], [4.826, 9.752, 7.619], [0.836, 1.89, 6.978], [1.672, 9.563, 6.448]]}}, "structure_relaxed_by_dft": {"cubic_cell_side_angstrom": 10.681, "positions_angstrom": {"Al": [[5.138, 5.115, 7.696], [6.621, 4.233, 5.404], [0.255, 10.416, 9.971], [8.329, 5.47, 9.832], [9.746, 1.91, 1.822], [3.004, 1.236, 0.69], [10.54, 5.986, 7.791], [3.917, 5.853, 10.553]], "Hf": [[4.063, 9.732, 3.262], [2.631, 6.535, 8.13], [1.503, 4.262, 1.59], [6.719, 1.223, 4.803], [5.167, 5.794, 2.7], [8.57, 4.899, 2.444], [2.798, 9.013, 0.198], [9.81, 6.95, 4.859], [1.754, 1.853, 3.863], [2.296, 4.741, 5.425], [4.244, 1.951, 6.851], [10.173, 10.087, 4.086], [6.059, 7.843, 10.057], [10.038, 7.76, 1.457]], "O": [[0.274, 8.28, 3.266], [8.378, 0.062, 4.617], [0.942, 0.323, 5.304], [6.541, 5.46, 6.684], [9.231, 6.425, 6.728], [3.776, 10.489, 1.394], [5.387, 6.498, 0.717], [7.962, 3.018, 5.615], [9.379, 9.563, 9.681], [8.754, 6.171, 0.733], [6.673, 5.129, 3.895], [7.476, 6.751, 9.038], [7.753, 3.779, 9.703], [7.091, 9.313, 0.23], [2.133, 2.244, 1.853], [3.421, 5.037, 1.387], [3.624, 2.483, 10.328], [2.726, 8.773, 4.535], [2.685, 7.084, 10.136], [0.839, 7.48, 7.93], [3.17, 8.298, 7.366], [3.358, 0.75, 3.873], [1.271, 5.059, 7.219], [5.415, 2.963, 5.53], [8.962, 9.343, 2.374], [0.02, 2.692, 5.399], [7.675, 0.916, 9.307], [4.482, 9.025, 9.629], [4.878, 6.415, 8.87], [8.998, 2.831, 3.302], [5.538, 0.449, 6.175], [3.206, 4.78, 9.284], [1.187, 3.544, 10.25], [9.904, 5.123, 9.16], [3.565, 5.787, 3.964], [10.332, 1.254, 0.153], [1.092, 6.332, 4.964], [3.232, 8.151, 1.993], [0.699, 8.875, 0.404], [0.105, 0.945, 2.917], [6.97, 9.18, 8.397], [8.759, 6.865, 3.048], [3.049, 0.147, 6.879], [2.584, 2.684, 5.654], [5.639, 1.971, 0.739], [0.77, 6.216, 1.892], [1.573, 3.943, 3.584], [6.277, 2.237, 3.218], [10.489, 8.759, 5.657], [8.013, 8.054, 5.162], [10.186, 2.364, 8.078], [8.118, 1.931, 1.179], [2.042, 0.152, 10.296], [6.817, 4.228, 1.625], [10.096, 3.746, 1.352], [5.232, 3.418, 8.107], [5.975, 10.264, 3.667], [0.652, 10.515, 8.068], [3.732, 5.409, 6.68], [9.443, 4.909, 4.454], [5.672, 7.694, 3.058], [4.981, 0.889, 8.54], [5.628, 8.252, 6.426], [2.467, 2.518, 8.067]], "Si": [[9.358, 3.31, 4.804], [6.737, 2.557, 1.734], [2.578, 3.304, 9.458], [7.853, 10.011, 9.602]], "Zr": [[9.717, 2.957, 9.831], [7.286, 7.439, 6.999], [2.101, 7.226, 3.386], [7.323, 8.786, 3.44], [6.113, 2.188, 9.526], [4.745, 9.681, 7.557], [0.964, 1.615, 7.009], [1.519, 9.271, 6.657]]}}, "run_times": ["melt and quench on the learned potential PET-MAD-S 1.6 (with VASP's single points, to correct its pressure), 6 runs (98 atoms): 6,102 to 6,523 s each on 4 vCPUs (AMD EPYC).", "r²SCAN+rVV10 relaxation in VASP, 6 runs (98 atoms): 228 to 1,236 s each on 16 vCPUs (AMD EPYC, Intel Xeon).", "r²SCAN response to a field in VASP, 4 runs (98 atoms): 1,321 to 3,057 s each on 16 vCPUs (AMD EPYC).", "r²SCAN+rVV10 force constants in VASP, 4 runs (98 atoms): 581 to 715 s each on 16 vCPUs (AMD EPYC).", "r²SCAN+rVV10 elastic constants in VASP, 5 runs (98 atoms): 765 to 1,216 s each on 16 vCPUs (AMD EPYC).", "HSE06 levels in VASP, 4 runs (98 atoms): 212 to 237 s each on 16 vCPUs (AMD EPYC, Intel Xeon).", "r²SCAN optical spectrum in VASP, 4 runs (98 atoms): 658 to 880 s each on 16 vCPUs (AMD EPYC).", "r²SCAN+rVV10 elastic constants in VASP, with no result: 1,019 s on 16 vCPUs (AMD EPYC)."]}